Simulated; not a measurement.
{"formula": "CsS2O4", "space_group": "P2_1/c", "property": "band gap", "method": {"name": "HSE06, without phonons or spin–orbit coupling, but for the values that name the coupling", "program": "dft", "known_error": "In our tests on 150 semiconductors to which it gave 1 to 4 eV, HSE06 missed the measured gap by 0.3 eV on average, and was up to about 1 eV too narrow in ionic ones."}, "notes": ["Coordinates of k are in the reciprocal axes of the conventional cell."], "values": {"band_gap_eV": 3.8, "gap_type": "direct", "valence_top_at": "zone-boundary point k = (0.5, 0, 0)", "conduction_bottom_at": "zone-boundary point k = (0.5, 0, 0)", "least_direct_gap_eV": 3.8, "band_gap_with_spin_orbit_eV": 3.8}, "structure": {"cell": {"a": 9.663, "b": 15.575, "c": 7.679, "beta": 98.3}, "sites": [["Cs", "4e", 0.0879, 0.1008, 0.2183], ["Cs", "4e", 0.4096, 0.6009, 0.1625], ["S", "4e", 0.0407, 0.6328, 0.8358], ["S", "4e", 0.2086, 0.7033, 0.7497], ["S", "4e", 0.3214, 0.1751, 0.7254], ["S", "4e", 0.3157, 0.6058, 0.6275], ["O", "4e", 0.0254, 0.0848, 0.8154], ["O", "4e", 0.0456, 0.2024, 0.6108], ["O", "4e", 0.1042, 0.5796, 0.9811], ["O", "4e", 0.2245, 0.576, 0.4725], ["O", "4e", 0.3396, 0.1139, 0.5886], ["O", "4e", 0.3488, 0.2362, 0.1859], ["O", "4e", 0.3528, 0.5392, 0.7591], ["O", "4e", 0.4351, 0.6556, 0.5849]], "relaxed_in": "r²SCAN", "starting_structure": "a calculated one from the Materials Project"}, "ground_state": {"method": "r²SCAN", "program": "dft", "energy_above_hull_meV_per_atom": 35, "band_gap_eV": 2.7, "magnetic_order": "none"}, "notes_on_the_results": {"notes": ["The valence bands are as high at Γ, to within 0.01 eV.", "The conduction bands are as low at the zone-boundary point k = (0.5, 0.5, 0), to within 0.01 eV.", "Spin–orbit coupling doesn't change the gap in r²SCAN on this structure, and so is taken not to change HSE06's."]}, "run_times": {"this_property": ["HSE06 single point with band energies (56 atoms, 4 k-points, bands at 7 k-points): 65 s on 32 vCPUs (AMD EPYC).", "r²SCAN+SOC single point with band energies (56 atoms, 12 k-points, with a search for the band edges over many further k-points): 64 s on 16 vCPUs (AMD EPYC).", "Together these used 52 vCPU-minutes.", "Of these, the runs added for a study of the band edges with spin–orbit coupling (methods run: r²SCAN+SOC) used 17 vCPU-minutes.", "A calculation may also rest on runs that weren't added for it."]}}